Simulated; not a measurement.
{"material": "NiAs on ZnO(10-10)", "family": "contacts to zinc oxide and gallium oxide", "design": {"semiconductor": "ZnO", "face": "(10-10)", "contact": "NiAs"}, "name": "NiAs on ZnO(10-10)", "semiconductor": "ZnO", "semiconductor_face": "(10-10)", "contact": "NiAs", "contact_structure": "NiAs type", "contact_space_group": "P6_3/mmc", "spin": "none, so any magnetic order is left out", "terminating_element": null, "segregated_element": null, "method": "Periodic cells of alternating semiconductor and contact, each with two interfaces and its own orientation of the contact, which takes the strain. The learned potential PET-MAD chose each cell's endings and arrangement. Our DFT code then relaxed all but the semiconductor's middle in r²SCAN (PAW, 480 eV). A barrier joins r²SCAN's Fermi level to the bulk's HSE06 band edges through the electrostatic potential in that middle, with spin–orbit coupling in the valence edge. It and the interface energy are means of the cell's two interfaces. The interface energy is against the bulk semiconductor and the strained contact, whose strain energy is the learned potential's, at the chemical potentials given, which are in the middle of any range that is left free, and against the pure element for any added atoms. That with no reservoir has each cell at the potentials that favour it least, of those that the two crystals allow. A relaxation has settled once its forces are under 0.12 eV/Å and the next step promises under 0.03 eV, or once they are under 0.35 eV/Å and two steps have gained under 0.03 eV.", "check_against_measurements": {"summary": "This method failed its comparison with measurements on such contacts. Against published electron barriers of 28 contacts on ZnO and β-Ga₂O₃, it was 0.57 eV off (root mean square), and 0.28 eV too low on average. The difference between two contacts was 0.75 eV off, which is worse than the 0.25 eV of predicting none, as it makes barriers vary with the metal far more than measured ones do. Compounds and interface energies are unchecked. That comparison came before the search was made to favour stoichiometric faces, and a rerun of most of its cases was still worse than predicting none. The calculated gaps of ZnO and β-Ga₂O₃ are only 2.50 and 4.19 eV, against a measured 3.35 (as quoted in Allen's thesis, University of Canterbury, 2008) and 4.88 (as quoted by Mock et al., Physical Review B 96, 245205, 2017), so hole barriers are probably too low. So these values are this method's, and aren't known to be a real contact's.", "properties": {}}, "notes": ["with one cell, the barrier is that of the arrangement found, and another search could give a different one", "arsenic's chemical potential is against its layers as r²SCAN relaxed them, which lie much further apart than in grey arsenic", "every interface is clean and at 0 K; the search lets the outer 3 to 4 Å of each crystal mix, which for a reactive metal can take up most or all of the contact, as that may be only 11 Å thick", "the search is short and can miss the lowest arrangement, and the barriers have no image lowering or band bending", "the k-mesh is shifted to leave out the zone's centre, so states at a band's very edge aren't sampled; a negative barrier means that the Fermi level lies in the band, and its size is rough", "VASP supplied the band edges' small steps from the k-mesh to the true extrema, and the spin–orbit shift", "in choosing the cells, any more or less O than a stoichiometric face has was priced at whichever end of the semiconductor's range of chemical potentials favours it least"], "caution": "Some of these results are doubtful; see the notes after them.", "electron_barrier_eV": 0.16, "hole_barrier_eV": 2.34, "hse06_band_gap_eV": 2.5, "interface_energy_J_per_m2": 1.25, "interface_energy_with_no_reservoir_J_per_m2": 1.31, "values_are": "means over the cells", "cells_without_a_result": 0, "barrier_standard_error_eV": 0.27, "barrier_standard_error_is": "from the 0.27 eV by which such a contact's cells usually scatter", "chemical_potentials_against_the_elements_eV": {"Zn": -1.64, "O": -1.64, "Ni": -0.29, "As": -0.29}, "cells": [{"contact_face": "(0001)", "contact_strains_percent": [3.8, -3.3], "area_angstrom2": 33.8, "formula": "As18Ni19O32Zn32", "electron_barrier_eV": 0.16, "hole_barrier_eV": 2.34, "interface_energy_J_per_m2": 1.25, "k_mesh": [6, 6, 1], "largest_force_eV_per_angstrom": 0.087, "relaxation_settled": true, "thickest_mixed_layer_angstrom": 0.0, "contact_atoms": 37, "contact_atoms_over_3.6_angstrom_from_the_semiconductors": 27, "structure_from_the_learned_potential": {"lattice_angstrom": [[3.239, 5.226, 0.0], [-3.239, 5.226, 0.0], [-0.14, -0.861, 38.551]], "species": ["Ni", "Ni", "Ni", "As", "As", "As", "Ni", "Ni", "Zn", "O", "O", "Zn", "O", "O", "Zn", "Zn", "O", "O", "Zn", "Zn", "O", "O", "Zn", "Zn", "Zn", "O", "Zn", "O", "Zn", "O", "Zn", "O", "Zn", "O", "Zn", "O", "Zn", "O", "Zn", "O", "Zn", "O", "Zn", "O", "Zn", "O", "Zn", "O", "Zn", "O", "Zn", "O", "Zn", "O", "Zn", "O", "Zn", "Zn", "O", "O", "Zn", "Zn", "O", "O", "Zn", "Zn", "O", "O", "Zn", "O", "O", "Zn", "Ni", "Ni", "As", "As", "As", "Ni", "Ni", "Ni", "As", "As", "As", "Ni", "Ni", "Ni", "As", "As", "As", "Ni", "Ni", "Ni", "As", "As", "As", "Ni", "Ni", "Ni", "As", "As", "As"], "cartesian_positions_angstrom": [[-1.513, 3.807, -14.378], [-1.552, 7.167, -14.359], [1.688, 5.497, -14.185], [-0.369, 8.985, -13.148], [-0.362, 1.958, -13.046], [-0.473, 5.497, -12.913], [-1.584, 3.598, -12.027], [-1.528, 7.379, -11.953], [-1.614, 5.365, -10.302], [1.604, 3.092, -10.255], [-1.628, 3.352, -10.157], [1.616, 5.009, -10.08], [-0.038, 0.594, -9.355], [0.043, 5.821, -9.328], [-0.064, 2.567, -9.328], [0.046, 7.794, -9.327], [-0.001, 3.215, -7.475], [-0.004, 8.447, -7.477], [0.008, 10.421, -7.435], [-0.007, 5.19, -7.424], [-1.621, 5.846, -6.543], [1.622, 5.841, -6.546], [-1.62, 7.828, -6.525], [1.616, 7.823, -6.522], [1.62, 5.227, -4.65], [1.619, 3.248, -4.679], [-1.62, 5.227, -4.647], [-1.62, 3.248, -4.68], [0.0, 2.62, -3.74], [0.0, 0.64, -3.74], [0.0, 7.846, -3.74], [0.0, 5.866, -3.74], [0.0, 0.008, -1.87], [0.0, 8.479, -1.87], [0.0, 5.233, -1.87], [0.0, 3.253, -1.87], [1.619, 2.62, -0.935], [-1.619, 5.866, -0.935], [-1.619, 2.62, -0.935], [1.619, 5.866, -0.935], [-1.619, 5.233, 0.935], [-1.619, 3.253, 0.935], [1.619, 5.233, 0.935], [1.619, 3.253, 0.935], [0.0, 7.846, 1.87], [0.0, 5.866, 1.87], [0.0, 2.62, 1.87], [0.0, 0.64, 1.87], [0.0, 5.233, 3.74], [0.0, 3.253, 3.74], [0.0, 0.008, 3.74], [0.0, 8.479, 3.74], [-1.62, 2.616, 4.652], [1.62, 5.863, 4.678], [1.62, 2.617, 4.648], [-1.619, 5.863, 4.678], [-1.616, 5.216, 6.522], [1.621, 5.22, 6.525], [1.62, 3.239, 6.543], [-1.622, 3.234, 6.546], [0.006, 2.586, 7.425], [-0.008, 7.817, 7.437], [0.003, 5.842, 7.474], [0.001, 0.61, 7.475], [-0.046, 5.193, 9.324], [-3.174, 5.192, 9.329], [-0.046, 3.22, 9.328], [0.034, 8.444, 9.354], [1.62, 7.636, 10.082], [-1.609, 5.978, 10.156], [1.633, 5.718, 10.251], [1.61, 2.768, 10.304], [1.541, 4.782, 11.951], [-1.631, 6.223, 12.026], [0.496, 2.897, 12.916], [0.381, 9.808, 13.04], [0.39, 6.389, 13.152], [-1.667, 2.903, 14.189], [1.57, 4.565, 14.354], [-1.705, 6.426, 14.377], [-0.522, 8.114, 15.58], [-0.568, 1.156, 15.511], [-0.563, 4.614, 15.503], [1.561, 4.673, 16.8], [-1.682, 2.872, 16.776], [-1.654, 6.339, 16.806], [0.436, 2.887, 17.995], [0.436, 6.372, 18.07], [-2.805, 4.623, 18.027], [1.559, 4.611, 19.275], [-1.668, 2.904, 19.275], [-1.687, 6.366, 19.274], [-0.549, 8.114, 20.501], [-0.551, 1.138, 20.507], [-0.551, 4.625, 20.553], [1.569, 4.627, 21.776], [-1.692, 2.842, 21.746], [-1.663, 6.407, 21.746], [0.452, 2.897, 23.03], [0.447, 6.354, 23.064], [-2.832, 4.628, 22.967]]}, "structure_relaxed_in_r2scan": {"lattice_angstrom": [[3.239, 5.226, 0.0], [-3.239, 5.226, 0.0], [-0.165, -0.861, 38.589]], "species": ["Ni", "Ni", "Ni", "As", "As", "As", "Ni", "Ni", "Zn", "O", "O", "Zn", "O", "O", "Zn", "Zn", "O", "O", "Zn", "Zn", "O", "O", "Zn", "Zn", "Zn", "O", "Zn", "O", "Zn", "O", "Zn", "O", "Zn", "O", "Zn", "O", "Zn", "O", "Zn", "O", "Zn", "O", "Zn", "O", "Zn", "O", "Zn", "O", "Zn", "O", "Zn", "O", "Zn", "O", "Zn", "O", "Zn", "Zn", "O", "O", "Zn", "Zn", "O", "O", "Zn", "Zn", "O", "O", "Zn", "O", "O", "Zn", "Ni", "Ni", "As", "As", "As", "Ni", "Ni", "Ni", "As", "As", "As", "Ni", "Ni", "Ni", "As", "As", "As", "Ni", "Ni", "Ni", "As", "As", "As", "Ni", "Ni", "Ni", "As", "As", "As"], "cartesian_positions_angstrom": [[-1.506, 3.858, -14.362], [-1.565, 7.154, -14.352], [1.701, 5.495, -14.222], [-0.358, 8.98, -13.141], [-0.345, 1.937, -13.02], [-0.456, 5.483, -12.874], [-1.585, 3.577, -12.008], [-1.511, 7.341, -11.934], [-1.629, 5.383, -10.345], [1.605, 3.146, -10.246], [-1.624, 3.382, -10.111], [1.6, 5.065, -10.152], [-0.051, 0.614, -9.352], [0.034, 5.846, -9.325], [-0.046, 2.588, -9.338], [0.031, 7.82, -9.342], [0.002, 3.224, -7.453], [-0.008, 8.454, -7.456], [0.002, 10.428, -7.469], [-0.007, 5.198, -7.456], [-1.625, 5.845, -6.542], [1.619, 5.844, -6.538], [-1.62, 7.826, -6.531], [1.615, 7.824, -6.536], [1.62, 5.226, -4.669], [1.619, 3.247, -4.664], [-1.62, 5.226, -4.668], [-1.62, 3.248, -4.668], [0.0, 2.62, -3.74], [0.0, 0.64, -3.74], [0.0, 7.846, -3.74], [0.0, 5.866, -3.74], [0.0, 0.008, -1.87], [0.0, 8.479, -1.87], [0.0, 5.233, -1.87], [0.0, 3.253, -1.87], [1.619, 2.62, -0.935], [-1.619, 5.866, -0.935], [-1.619, 2.62, -0.935], [1.619, 5.866, -0.935], [-1.619, 5.233, 0.935], [-1.619, 3.253, 0.935], [1.619, 5.233, 0.935], [1.619, 3.253, 0.935], [0.0, 7.846, 1.87], [0.0, 5.866, 1.87], [0.0, 2.62, 1.87], [0.0, 0.64, 1.87], [0.0, 5.233, 3.74], [0.0, 3.253, 3.74], [0.0, 0.008, 3.74], [0.0, 8.479, 3.74], [-1.62, 2.615, 4.669], [1.619, 5.862, 4.662], [1.62, 2.615, 4.668], [-1.619, 5.863, 4.666], [-1.614, 5.217, 6.535], [1.622, 5.219, 6.53], [1.624, 3.238, 6.54], [-1.619, 3.238, 6.536], [0.007, 2.594, 7.456], [-0.002, 7.824, 7.467], [0.009, 5.85, 7.453], [-0.001, 0.62, 7.449], [-0.027, 5.219, 9.339], [-3.19, 5.214, 9.335], [-0.038, 3.246, 9.323], [0.048, 8.466, 9.348], [1.633, 7.694, 10.152], [-1.612, 6.01, 10.104], [1.638, 5.775, 10.241], [1.624, 2.782, 10.34], [1.516, 4.732, 11.923], [-1.619, 6.199, 12.002], [0.483, 2.872, 12.88], [0.362, 9.784, 12.989], [0.391, 6.379, 13.139], [-1.679, 2.9, 14.209], [1.598, 4.563, 14.343], [-1.706, 6.459, 14.353], [-0.527, 8.116, 15.617], [-0.565, 1.147, 15.512], [-0.556, 4.627, 15.47], [1.554, 4.68, 16.804], [-1.661, 2.874, 16.769], [-1.636, 6.325, 16.792], [0.424, 2.887, 18.043], [0.436, 6.372, 18.112], [-2.808, 4.63, 18.038], [1.583, 4.603, 19.297], [-1.683, 2.916, 19.281], [-1.69, 6.359, 19.284], [-0.548, 8.104, 20.504], [-0.549, 1.141, 20.488], [-0.544, 4.629, 20.537], [1.536, 4.628, 21.805], [-1.705, 2.82, 21.779], [-1.677, 6.416, 21.78], [0.435, 2.888, 23.065], [0.432, 6.37, 23.121], [-2.836, 4.63, 22.939]]}}], "notes_on_the_results": {"notes": ["at electron barriers under 0.37 eV the Fermi level is inside r²SCAN's own conduction band, whose electrons may hold the barrier up", "the search could add or remove atoms at the chemical potentials given, as if from a reservoir, and the interface energy includes what that gained; had the two crystals been their only source, with pure elements left over, the same cells would give 1.31 J/m², or less if those elements reacted in turn"]}, "run_times": ["structure search with the learned potential PET-MAD (101 atoms): 560 s on 16 vCPUs (AMD EPYC).", "r²SCAN relaxation in our DFT code (101 atoms): 82 s on 16 vCPUs (AMD EPYC).", "r²SCAN single point in our DFT code (101 atoms): 846 s on 16 vCPUs (AMD EPYC)."]}